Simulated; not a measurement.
{"formula": "BaAuScSe3", "space_group": "P2_1/m", "property": "Seebeck coefficient against doping and temperature", "of": {"carriers": "holes"}, "method": {"name": "Boltzmann equation at a constant relaxation time, on HSE06's bands with spin–orbit coupling, as our own script fitted them to its levels and r²SCAN's", "program": "The DFT code and BoltzTraP2 26.3.1", "known_error": "In our tests on 16 doped crystals with gaps under 1 eV in r²SCAN, it missed 66 measured coefficients by 20 μV/K in the median, and nine in ten by under 70. Our checks add no k-points between the lines that a note describes, so a value can occasionally be off by several times what they show, above all where many bands cross near an edge, as in a supercell."}, "notes": ["Each mass is that of one parabolic band with as many holes and the same conductivity or Seebeck coefficient. Those are of the holes alone, and count the undoped crystal's own among them.", "While one sign of carrier conducts, the coefficient depends on how the relaxation time changes with energy, and not on its length. The second set of values has scattering in proportion to the density of states, which in doped crystals missed measurements by more, nearly always falling short, and sometimes had the wrong sign.", "The highest power factor is sought among the dopings of 10¹⁷ to 10²¹ per cm³ that give the coefficient the carriers' own sign, and leave the Fermi level within 0.5 eV of the gap.", "Doping only moves the Fermi level in the static crystal's bands, which is crude at 10²¹ per cm³. Phonon drag and polarons are left out, and whether the crystal can be so doped or so heated isn't calculated."], "caution": "Some of these results are doubtful; see the notes after them.", "structure": {"cell": {"a": 8.203, "b": 4.094, "c": 9.461, "beta": 107.13}, "sites": [["Ba", "2e", 0.2203, 0.25, 0.2613], ["Au", "2e", 0.099, 0.25, 0.5937], ["Sc", "2e", 0.6807, 0.25, 0.1575], ["Se", "2e", 0.1026, 0.25, 0.8697], ["Se", "2e", 0.5489, 0.25, 0.8597], ["Se", "2e", 0.7159, 0.25, 0.4528]], "relaxed_in": "r²SCAN+rVV10", "starting_structure": "a calculated one from the Alexandria database"}, "values": {"net_doping_per_cm3": [1e+18, 1e+19, 1e+20, 1e+21], "seebeck_coefficient_microvolt_per_K": {"300 K": [440, 248, 95, 12], "600 K": [541, 345, 166, 29], "900 K": [396, 397, 210, 51]}, "seebeck_coefficient_with_scattering_by_density_of_states_microvolt_per_K": {"300 K": [381, 191, 42, 16], "600 K": [472, 276, 99, 24], "900 K": [325, 330, 148, 30]}, "seebeck_coefficient_by_axis_microvolt_per_K": {"best conducting": {"300 K": [440, 248, 97, 18], "600 K": [546, 350, 172, 35], "900 K": [474, 405, 218, 54]}, "second": {"300 K": [444, 251, 94, -28], "600 K": [534, 338, 153, -19], "900 K": [98, 374, 188, 27]}, "third": {"300 K": [434, 241, 80, -23], "600 K": [516, 319, 132, -4], "900 K": [440, 360, 172, 54]}}, "conductivity_over_relaxation_time_1e18_per_ohm_m_s": {"300 K": [0.056, 0.54, 4.6, 22], "600 K": [0.045, 0.44, 3.9, 21], "900 K": [0.048, 0.36, 3.3, 19]}, "conductivity_over_relaxation_time_by_axis_1e18_per_ohm_m_s": {"best conducting": {"300 K": [0.12, 1.2, 10, 57], "600 K": [0.1, 0.99, 8.9, 54], "900 K": [0.1, 0.84, 7.8, 50]}, "second": {"300 K": [0.028, 0.27, 2.3, 6.5], "600 K": [0.022, 0.22, 1.9, 5.9], "900 K": [0.029, 0.17, 1.5, 5.7]}, "third": {"300 K": [0.016, 0.15, 1.2, 1.9], "600 K": [0.011, 0.11, 0.89, 2.0], "900 K": [0.01, 0.078, 0.66, 2.2]}}, "undoped_seebeck_coefficient_microvolt_per_K": {"600 K": -82, "900 K": -101}, "undoped_seebeck_coefficient_with_scattering_by_density_of_states_microvolt_per_K": {"600 K": -41, "900 K": -148}, "undoped_seebeck_coefficient_by_axis_microvolt_per_K": {"best conducting": {"600 K": 148, "900 K": 82}, "second": {"600 K": -567, "900 K": -450}, "third": {"600 K": 553, "900 K": 343}}, "undoped_conductivity_over_relaxation_time_1e18_per_ohm_m_s": {"600 K": 0.0012, "900 K": 0.034}, "undoped_conductivity_over_relaxation_time_by_axis_1e18_per_ohm_m_s": {"best conducting": {"600 K": 0.0022, "900 K": 0.06}, "second": {"600 K": 0.0013, "900 K": 0.037}, "third": {"600 K": 0.00021, "900 K": 0.0048}}, "undoped_carriers_of_each_sign_per_cm3": {"600 K": 1.3e+16, "900 K": 3.9e+17}, "fermi_level_below_the_valence_band_top_eV": {"300 K": [-0.07, 0.0, 0.1, 0.34], "600 K": [-0.2, -0.08, 0.07, 0.34], "900 K": [-0.35, -0.18, 0.02, 0.33]}, "conductivity_mass_in_electron_masses": {"300 K": [0.51, 0.52, 0.62, 1.3], "600 K": [0.63, 0.64, 0.72, 1.4], "900 K": [0.78, 0.78, 0.85, 1.5]}, "seebeck_mass_in_electron_masses": {"300 K": [0.66, 0.67, 0.73, 0.41], "600 K": [0.73, 0.73, 0.76, 0.48], "900 K": [0.75, 0.75, 0.75, 0.57]}, "highest_power_factor_over_relaxation_time_1e10_W_per_m_K2_s": {"300 K": 4.4, "600 K": 11, "900 K": 15}, "doping_at_that_power_factor_per_cm3": {"300 K": 5e+19, "600 K": 1e+20, "900 K": 2e+20}, "seebeck_coefficient_at_that_power_factor_microvolt_per_K": {"300 K": 137, "600 K": 153, "900 K": 169}, "gap_of_these_bands_eV": 0.87}, "ground_state": {"method": "r²SCAN+rVV10", "program": "dft", "energy_above_hull_meV_per_atom": 45, "magnetic_order": "none"}, "notes_on_the_results": {"notes": ["The bands are r²SCAN's, corrected by a fit to HSE06's own levels at 36 k-points. Near the edges the fit misses a point that is left out of it by about 3 meV, on average.", "The bands have a gap of 0.87 eV, against a gap of 0.38 eV in r²SCAN with spin–orbit coupling. HSE06 was made self-consistent on a thin k-mesh, which can widen a narrow gap by about 0.05 eV.", "Within 0.3 eV of their top, the valence bands have maxima at Γ (one valley).", "The sums count the calculated bands' states within 1.2 eV of the band edges, with BoltzTraP2's limit on the Fermi function's argument (fd._FD_XMAX) set to 60. For the second set, our script finds the mean squared velocity at each energy in bins of 0.005 meV, on up to eight randomly shifted k-meshes.", "BoltzTraP2 interpolated the bands from 794 k-points that symmetry leaves distinct, and misses further points near the edges by about 1 meV. The crystal's lattice planes lie up to 9.0 Å apart, so each k-point near a band edge was put on a line of 16 across the zone, at right angles to those planes. As a check, the sums were repeated with lines of half as many, and with a Fourier series that is smoother from one line to the next, each time with other random shifts. That changes the given tables of Seebeck coefficients and conductivities by 2% or less, with a coefficient's size taken as at least 86 μV/K and at most 500.", "The undoped crystal's own electrons and holes change the coefficient by 10 μV/K or more up to 10¹⁸ per cm³ at 900 K, and the second set's often at heavier doping and lower temperature too. Those values hang on the gap, and on giving electrons and holes the same relaxation time.", "The undoped values hang on the gap, and the coefficient above all on the assumption that electrons and holes have the same relaxation time. At 600 K they hold only for a perfect crystal, since a real one's defects can outnumber so few carriers. At 300 K so few carriers cross the gap that they aren't given.", "The values without an axis are for grains of all orientations side by side. In so low a symmetry the axes are the conductivity's principal ones, which are found anew at each doping and temperature. It can conduct under 5% as well along the third as it does at best, so the coefficient there is of little use, and a few carriers of the other sign can set it.", "The remaining notes are on the crystal's structure and ground state.", "In r²SCAN+rVV10, a gap as narrow as this crystal's is often half the real one, or less."]}, "run_times": {"this_property": ["r²SCAN single point, 2 runs (12 atoms): 13 s (36 k-points) and 25 s (140 k-points) on 4 vCPUs (AMD EPYC).", "r²SCAN single point with band energies (12 atoms, 80 k-points, bands at 141 k-points): 24 s on 16 vCPUs (AMD EPYC).", "r²SCAN single point with band energies (12 atoms, 80 k-points, bands at 5 k-points): 19 s on 4 vCPUs (AMD EPYC).", "r²SCAN+SOC single point with band energies, 8 runs (12 atoms, 60 k-points): from 17 s (bands at 11 k-points) to 48 s (bands at 60 k-points) on 16 vCPUs, summing to 4.3 min.", "Gaussian-process model of a hybrid's correction to the bands, 3 runs: 1 s each on 4 vCPUs (Intel Xeon), summing to 3 s.", "HSE06+SOC single point with band energies, 3 runs (12 atoms, 12 k-points, light settings): from 63 s to 3.8 min (both of those: bands at 9 k-points) on 32 vCPUs, summing to 6.1 min.", "r²SCAN+SOC single point with band energies, 7 runs (12 atoms, 60 k-points): from 81 s (bands at 77 k-points) to 1.9 min (bands at 78 k-points) on 16 vCPUs (Intel Xeon), summing to 12 min.", "BoltzTraP2, band interpolation and Boltzmann transport, 3 runs (12 atoms, 7 bands): from 19 s to 33 s (both of those: 794 irreducible k-points) on 4 vCPUs (AMD EPYC), summing to 76 s.", "BoltzTraP2, band interpolation and search for valleys (12 atoms, 7 bands, 255 irreducible k-points): 10 s on 4 vCPUs (AMD EPYC).", "Together these used 7.9 vCPU-hours."]}}